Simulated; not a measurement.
{"material": "amorphous SiO₂/largely crystalline HfO₂ with an oxide layer of 75% Y and 25% Sr", "family": "dipole layers between amorphous silica and largely crystalline hafnia", "design": {"dopant": "Sr", "codopant": "Y", "share": 75}, "added_cations_1e14_per_cm2": {"Sr": 1.81, "Y": 5.44}, "method": "Learned potentials made this structure. NEP89 quenched the two films, and PET-MAD relaxed them, and then, with every mass set to 25 u, melted the middle of the stack at 5000 K, held it at 3200 K for 4.5 ps, cooled it to 1400 K in 9 ps and then to 100 K, and relaxed it. r²SCAN at 500 eV (PAW, Γ point, dipole correction) then relaxed it for up to 12 steps, towards 0.12 eV/Å. Atoms tagged 0 stayed where the potentials put them, and those tagged 2 moved as one body. The undoped stacks' and crystalline oxides' values were calculated beforehand in the DFT code, with the same PAW files. A threshold shift is the vacuum step of a blank, which is the same stack with a layer of HfO₂, less this stack's.", "check_against_measurements": "This method missed its check: for six elements, differences between mean shifts were 0.32 V off, where 0.25 was allowed and predicting no change gives 0.44. That supports a large change's direction, and not its size. The other quantities are unchecked. Measured with Sr alone, in other stacks: the most negative of five caps of unknown dose (Kirsch et al., Applied Physics Letters, 2008), whose shifts were 0.25 to 0.6 V in size (Sivasubramani et al., VLSI Symposium 2007). Measured with Y alone, in other stacks: −0.14 V for 0.1 nm of its oxide, and −0.22 V for 0.7 nm (Zheng et al., IEEE Transactions on Electron Devices, 2022).", "limits": "There is no silicon channel, gate metal or fixed charge, and the layer was put at the interface by hand. The potentials have no explicit long-range electrostatics. PET-MAD's energies favour large dipoles more than r²SCAN's do, so it probably exaggerates differences between layers. The slab's free faces can set its gap. The melt's height is fixed by an assumed volume for each oxide, which the added thickness mostly repeats.", "note": "This is one small glass. Its step scatters from glass to glass by 0.6 to 1.2 V, depending on the layer, so only the mean of many is a prediction. A state's shares are as the DFT code divides it among the atoms, and another division would give other shares.", "zero_of_the_shifts": "The blank only adds HfO₂ to HfO₂, which should shift nothing, yet its vacuum step lies 0.26 ± 0.05 V from that of the stack with no layer, for an unknown cause. So the zero of these shifts is unsure by about that much, and those from the blank were mostly more negative than the measured ones.", "threshold_shift_of_all_cells_V": {"mean": -0.587, "standard_error": 0.08, "cells": 128, "mean_from_the_stack_with_no_layer": -0.322}, "r2SCAN": {"vacuum_step_hafnia_less_silica_eV": 0.281, "slab_gap_eV": 3.873, "highest_filled_state_shares": {"Si": 0.0, "O": 0.95, "Hf": 0.04, "Y": 0.0, "Sr": 0.01}, "lowest_empty_state_shares": {"Si": 0.24, "O": 0.71, "Hf": 0.03, "Y": 0.01, "Sr": 0.01}, "threshold_shift_V": -1.677, "largest_force_left_eV_per_angstrom": 0.102, "dopants": {"Sr": {"effective_coordination_number": 6.3, "oxygen_bond_angstrom": 2.547, "share_of_its_oxygens_on_Si": 0.5, "share_of_its_oxygens_on_Hf": 0.57}, "Y": {"effective_coordination_number": 4.86, "oxygen_bond_angstrom": 2.255, "share_of_its_oxygens_on_Si": 0.25, "share_of_its_oxygens_on_Hf": 0.75}}, "Si_O_Si_bridges": 44, "oxygens_on_one_Si": 8, "O_O_bonds": 0}, "structure_from_the_learned_potentials": {"cell_angstrom": [10.5, 10.5, 29.0], "elements": "Si O O Si O O O O O O O O O O Si O O O O Si O Si O Si O O O Si O O Si O Si Si O O O O O Si O O Si Si Si Si Si O O O O O O Si Si O O O Si Si Si Si O O O O O O Si Si O O O O Hf O O Hf Hf O O Hf O O O O O Hf Hf O O Hf Hf O O Hf O O O O O Hf O O O Hf Hf Hf O O Hf O O O Hf O O O O O O O O Hf O Hf Hf Hf Hf O O O O O O O O Hf Hf Hf Hf O O O Y Y O O O O O O O O O Y Sr Y O O Y Y Sr", "tags": "1001111100110100100000001010110110011001000101000001100100111100111110012212212222211111122211212111212122211212122211221122112121112212122211111111111111111111111", "positions_angstrom": [[5.52, 6.108, 9.684], [6.033, 1.217, 6.212], [3.886, 8.082, 8.527], [1.688, 4.241, 12.615], [1.479, 1.27, 11.767], [10.327, 7.188, 11.672], [8.3, 9.881, 10.21], [6.334, 7.447, 9.545], [4.447, 2.524, 7.938], [1.002, 2.716, 5.175], [2.997, 3.24, 12.41], [6.488, 4.851, 13.6], [8.086, 0.843, 7.897], [1.286, 7.853, 9.547], [3.244, 1.565, 8.468], [6.092, 9.52, 7.744], [0.406, 3.671, 11.796], [9.304, 9.105, 7.946], [6.905, 5.936, 5.94], [1.547, 9.244, 5.778], [5.449, 5.414, 8.19], [9.769, 4.477, 8.407], [0.288, 3.91, 7.307], [2.596, 6.413, 5.902], [10.428, 0.645, 9.433], [10.462, 9.365, 5.499], [6.351, 9.55, 15.737], [6.982, 0.121, 6.914], [4.035, 6.245, 10.353], [6.27, 5.096, 10.782], [2.14, 1.703, 5.79], [8.522, 4.482, 11.825], [3.362, 6.58, 11.777], [4.805, 9.402, 8.715], [7.857, 9.764, 5.845], [9.252, 3.29, 9.46], [5.216, 9.207, 12.808], [8.753, 5.523, 7.717], [1.642, 5.239, 5.303], [2.943, 1.877, 11.518], [5.622, 3.816, 6.039], [9.032, 7.354, 5.883], [8.516, 5.862, 6.153], [8.152, 0.056, 11.753], [4.952, 2.414, 6.387], [0.232, 0.582, 11.065], [9.152, 8.893, 6.311], [4.192, 6.049, 5.882], [2.104, 0.169, 5.237], [2.278, 7.878, 5.196], [9.487, 4.816, 5.292], [2.935, 2.123, 9.929], [2.568, 8.012, 11.782], [5.515, 5.344, 6.554], [2.284, 7.912, 8.279], [5.162, 9.806, 10.234], [2.138, 6.531, 7.456], [2.01, 1.713, 7.426], [9.055, 10.472, 8.868], [1.081, 8.071, 11.15], [9.719, 4.155, 10.82], [7.123, 5.274, 12.161], [3.814, 0.082, 8.305], [1.738, 9.137, 7.382], [10.25, 5.35, 9.748], [0.461, 9.538, 11.41], [4.326, 6.378, 13.043], [4.137, 0.973, 12.022], [5.278, 10.354, 11.74], [0.465, 4.179, 5.717], [3.65, 2.209, 5.44], [6.695, 0.699, 11.867], [7.308, 10.052, 23.759], [2.06, 3.041, 23.776], [7.094, 8.344, 19.752], [2.06, 10.045, 23.764], [4.503, 6.538, 23.825], [2.161, 8.345, 19.549], [5.932, 3.041, 22.285], [9.747, 3.045, 23.822], [7.307, 3.048, 23.752], [0.687, 10.046, 22.292], [9.749, 6.548, 23.816], [9.6, 5.624, 16.63], [8.308, 7.387, 18.441], [7.58, 6.847, 12.319], [3.586, 3.069, 19.76], [4.895, 3.052, 17.973], [7.26, 4.806, 19.671], [2.06, 6.548, 23.775], [4.503, 3.036, 23.82], [0.689, 3.047, 22.301], [2.457, 4.817, 19.633], [6.179, 1.251, 17.961], [10.072, 4.796, 22.007], [9.303, 7.76, 13.371], [2.096, 8.293, 21.813], [3.263, 10.08, 19.661], [8.042, 7.271, 14.873], [5.18, 3.368, 15.944], [7.344, 8.295, 21.808], [7.454, 8.159, 16.608], [10.07, 8.297, 22.001], [0.86, 6.535, 20.194], [2.099, 4.798, 21.82], [8.602, 8.296, 23.39], [3.352, 1.288, 23.398], [7.322, 1.112, 19.68], [3.321, 6.132, 15.819], [7.346, 4.803, 21.804], [2.274, 1.44, 19.556], [4.503, 10.038, 23.823], [8.502, 9.846, 19.78], [9.749, 10.046, 23.815], [8.599, 1.296, 23.387], [7.343, 1.296, 21.801], [3.188, 8.376, 17.608], [6.3, 6.501, 20.193], [10.071, 1.299, 22.003], [4.816, 1.289, 22.001], [0.922, 1.052, 18.063], [6.685, 4.389, 17.851], [4.821, 4.792, 22.01], [3.352, 8.288, 23.398], [6.399, 2.986, 20.088], [4.326, 6.728, 17.494], [8.599, 4.796, 23.39], [10.086, 10.144, 18.485], [5.933, 10.042, 22.29], [1.047, 3.105, 20.072], [6.0, 10.077, 20.12], [8.834, 9.666, 16.833], [2.096, 1.301, 21.813], [4.819, 8.29, 22.007], [1.288, 5.203, 17.957], [7.309, 6.547, 23.769], [3.538, 1.549, 17.779], [0.69, 6.546, 22.298], [5.938, 6.542, 22.295], [3.355, 4.789, 23.403], [10.13, 6.361, 18.522], [8.764, 1.414, 18.351], [5.889, 8.265, 18.1], [3.964, 4.831, 18.086], [4.532, 10.11, 17.922], [1.139, 6.057, 15.677], [9.151, 4.804, 19.348], [0.372, 7.58, 14.439], [8.471, 2.834, 15.799], [3.389, 6.713, 19.57], [8.437, 9.494, 12.919], [2.085, 5.586, 11.857], [5.919, 6.618, 16.083], [0.784, 10.024, 20.189], [9.369, 1.14, 11.759], [7.5, 4.71, 15.82], [10.248, 3.174, 17.676], [5.954, 7.646, 13.933], [1.692, 4.447, 14.21], [0.512, 8.266, 18.22], [7.63, 0.974, 16.309], [4.196, 4.602, 14.537], [8.593, 7.351, 9.811]]}, "structure_after_r2SCAN": {"cell_angstrom": [10.5, 10.5, 29.0], "elements": "Si O O Si O O O O O O O O O O Si O O O O Si O Si O Si O O O Si O O Si O Si Si O O O O O Si O O Si Si Si Si Si O O O O O O Si Si O O O Si Si Si Si O O O O O O Si Si O O O O Hf O O Hf Hf O O Hf O O O O O Hf Hf O O Hf Hf O O Hf O O O O O Hf O O O Hf Hf Hf O O Hf O O O Hf O O O O O O O O Hf O Hf Hf Hf Hf O O O O O O O O Hf Hf Hf Hf O O O Y Y O O O O O O O O O Y Sr Y O O Y Y Sr", "tags": "1001111100110100100000001010110110011001000101000001100100111100111110012212212222211111122211212111212122211212122211221122112121112212122211111111111111111111111", "positions_angstrom": [[5.552, 6.084, 9.673], [6.033, 1.217, 6.212], [3.886, 8.082, 8.527], [1.645, 4.13, 12.525], [1.521, 1.101, 11.773], [10.323, 7.06, 11.657], [8.284, 9.848, 10.216], [6.352, 7.43, 9.527], [4.447, 2.524, 7.938], [1.002, 2.716, 5.175], [2.978, 3.122, 12.433], [6.464, 4.56, 13.423], [8.086, 0.843, 7.897], [1.298, 7.81, 9.549], [3.244, 1.565, 8.468], [6.092, 9.52, 7.744], [0.441, 3.479, 11.638], [9.304, 9.105, 7.946], [6.905, 5.936, 5.94], [1.547, 9.244, 5.778], [5.449, 5.414, 8.19], [9.769, 4.477, 8.407], [0.288, 3.91, 7.307], [2.596, 6.413, 5.902], [10.413, 0.612, 9.468], [10.462, 9.365, 5.499], [6.285, 8.944, 15.58], [6.982, 0.121, 6.914], [4.079, 6.232, 10.339], [6.321, 4.988, 10.654], [2.14, 1.703, 5.79], [8.558, 4.342, 11.797], [3.332, 6.443, 11.745], [4.805, 9.402, 8.715], [7.857, 9.764, 5.845], [9.214, 3.256, 9.385], [5.2, 9.031, 12.742], [8.753, 5.523, 7.717], [1.642, 5.239, 5.303], [2.958, 1.763, 11.533], [5.622, 3.816, 6.039], [9.032, 7.354, 5.883], [8.516, 5.862, 6.153], [8.16, -0.052, 11.796], [4.952, 2.414, 6.387], [0.229, 0.481, 11.097], [9.152, 8.893, 6.311], [4.192, 6.049, 5.882], [2.104, 0.169, 5.237], [2.278, 7.878, 5.196], [9.487, 4.816, 5.292], [2.942, 2.068, 9.95], [2.53, 7.87, 11.824], [5.515, 5.344, 6.554], [2.284, 7.912, 8.279], [5.177, 9.793, 10.222], [2.138, 6.531, 7.456], [2.01, 1.713, 7.426], [9.039, 10.459, 8.885], [1.066, 7.964, 11.158], [9.727, 4.048, 10.764], [7.133, 5.113, 12.062], [3.814, 0.082, 8.305], [1.738, 9.137, 7.382], [10.26, 5.295, 9.75], [0.417, 9.421, 11.394], [4.264, 6.18, 13.011], [4.161, 0.879, 12.046], [5.287, 10.245, 11.758], [0.465, 4.179, 5.717], [3.65, 2.209, 5.44], [6.702, 0.582, 11.928], [7.26, 9.449, 23.521], [2.012, 2.438, 23.538], [7.032, 7.763, 19.559], [2.013, 9.442, 23.526], [4.456, 5.935, 23.587], [2.102, 7.754, 19.316], [5.885, 2.438, 22.047], [9.7, 2.442, 23.584], [7.26, 2.445, 23.514], [0.64, 9.443, 22.054], [9.701, 5.945, 23.578], [9.553, 5.154, 16.398], [8.268, 6.788, 18.276], [7.56, 6.69, 12.21], [3.54, 2.452, 19.526], [4.856, 2.467, 17.716], [7.204, 4.197, 19.434], [2.012, 5.945, 23.537], [4.456, 2.433, 23.582], [0.642, 2.444, 22.063], [2.419, 4.204, 19.42], [6.148, 0.669, 17.71], [10.025, 4.193, 21.769], [9.305, 7.584, 13.368], [2.048, 7.69, 21.575], [3.204, 9.492, 19.429], [8.033, 6.835, 14.706], [5.082, 2.853, 15.712], [7.297, 7.692, 21.57], [7.449, 7.563, 16.483], [10.023, 7.694, 21.763], [0.799, 5.962, 19.966], [2.051, 4.195, 21.582], [8.555, 7.693, 23.152], [3.304, 0.685, 23.16], [7.283, 0.524, 19.433], [3.308, 5.648, 15.736], [7.298, 4.2, 21.566], [2.234, 0.848, 19.319], [4.455, 9.435, 23.585], [8.443, 9.25, 19.5], [9.701, 9.443, 23.578], [8.551, 0.693, 23.149], [7.295, 0.694, 21.563], [3.145, 7.784, 17.409], [6.233, 5.895, 19.938], [10.024, 0.696, 21.765], [4.768, 0.686, 21.763], [0.884, 0.442, 17.816], [6.675, 3.786, 17.597], [4.774, 4.189, 21.772], [3.304, 7.685, 23.16], [6.347, 2.386, 19.838], [4.339, 6.162, 17.391], [8.552, 4.193, 23.152], [10.051, 9.538, 18.227], [5.886, 9.439, 22.052], [1.004, 2.514, 19.816], [5.955, 9.503, 19.88], [8.809, 9.078, 16.564], [2.048, 0.698, 21.575], [4.772, 7.687, 21.769], [1.24, 4.628, 17.752], [7.262, 5.944, 23.531], [3.498, 0.961, 17.534], [0.642, 5.944, 22.06], [5.891, 5.939, 22.057], [3.307, 4.186, 23.165], [10.064, 5.734, 18.348], [8.736, 0.819, 18.094], [5.843, 7.69, 17.907], [3.966, 4.252, 17.934], [4.495, 9.536, 17.701], [1.154, 5.924, 15.678], [9.096, 4.155, 19.109], [0.367, 7.458, 14.414], [8.423, 2.28, 15.558], [3.336, 6.134, 19.376], [8.43, 9.342, 12.927], [2.085, 5.408, 11.671], [5.916, 6.043, 15.9], [0.708, 9.382, 19.93], [9.381, 1.027, 11.826], [7.536, 4.203, 15.605], [10.251, 2.581, 17.386], [5.919, 7.42, 13.862], [1.494, 4.38, 14.078], [0.477, 7.625, 17.904], [7.61, 0.412, 16.074], [4.251, 4.274, 14.399], [8.589, 7.32, 9.84]]}, "run_times": ["melt and quench of 2 cells with the learned potential PET-MAD, 64 runs (163 atoms): 2,223 to 6,086 s each on 4 vCPUs (AMD EPYC, Intel Xeon).", "r²SCAN relaxation, 128 runs (163 atoms): 107 to 1,267 s each on 16 vCPUs (AMD EPYC, Intel Xeon).", "HSE06 single point, 4 runs (163 atoms): 440 to 743 s each on 16 vCPUs (AMD EPYC)."]}